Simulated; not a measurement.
{"formula": "PdPtAl", "space_group": "P6_3/mmc", "property": "relaxed structure and formation energy", "method": {"name": "r²SCAN", "program": "our DFT code", "known_error": "On alloys and other crystals with few anions or none in our tests, it missed measured formation enthalpies by 0.05 eV per atom and volumes by 1.5% on average. Its competing phases and elements may have used any of our builds. Put on one zero, their energies agreed within 0.13 meV per atom in nine of ten, but about one magnetic run in fifty ended in another state."}, "notes": ["A learned potential took the relaxation's first steps, and DFT finished it. No distortion of lower symmetry was looked for, except any that an order of spins or orbitals brings, so the crystal may be unstable against one.", "The values with spin–orbit coupling rest on a further run, with no atom moved. All the others leave it out. In our tests on six compounds, our DFT code and VASP differed by 0.01 eV per atom on average in the coupling's effect on the formation energy.", "The hull is built from a list of measured and predicted phases of these elements, in the same method. Most of those were relaxed by a learned potential and then loosely by DFT, which in a few left the potential's cell as it was.", "In our tests the cohesive energies of 22 transition metals missed by 0.4 eV per atom on average, and a compound carries its elements' errors in proportion.", "The states at the Fermi level are averaged over about 0.1 eV.", "The formation energy is relative to fcc Pd (ferromagnetic in r²SCAN, unlike the real metal; the moments lower that metal by about 10 meV per Pd atom), fcc Pt and fcc Al."], "structure": {"cell": {"a": 4.274, "c": 5.503}, "sites": [["Pd", "2c", "1/3", "2/3", 0.25], ["Pt", "2a", 0, 0, 0], ["Al", "2d", "1/3", "2/3", 0.75]], "relaxed_in": "r²SCAN", "before_relaxation": {"source": "a calculated one from the Alexandria database", "space_group": "P6_3/mmc", "cell": {"a": 4.31, "c": 5.549}, "sites": [["Pd", "2c", "1/3", "2/3", 0.25], ["Pt", "2a", 0, 0, 0], ["Al", "2d", "1/3", "2/3", 0.75]]}}, "values": {"formation_energy_eV_per_atom": -0.808, "energy_above_hull_meV_per_atom": 91, "cohesive_energy_eV_per_atom": 5.27, "band_gap_eV": 0.0, "states_at_fermi_level_per_eV_per_atom": 0.22, "unenhanced_sommerfeld_coefficient_mJ_per_K2_per_mol_of_atoms": 0.51, "density_g_per_cm3": 12.53, "volume_Å3_per_atom": 14.51, "magnetic_order": "none", "formation_energy_with_spin_orbit_eV_per_atom": -0.788, "band_gap_with_spin_orbit_eV": 0.0, "states_at_fermi_level_with_spin_orbit_per_eV_per_atom": 0.23, "dimensions_of_bonding": 3, "is_polar": false, "nearest_neighbours_Å": {"Pd–Al": 2.47, "Pt–Pt": 2.75}, "neighbours": {"Pd": "5 Al (3 at 2.47 and 2 at 2.75 Å) and 6 Pt at 2.83 Å", "Pt": "2 Pt at 2.75 Å, 6 Al at 2.83 Å and 6 Pd at 2.83 Å", "Al": "5 Pd (3 at 2.47 and 2 at 2.75 Å) and 6 Pt at 2.83 Å"}, "shortest_distances_of_other_pairs_Å": {"Pd–Pd": 3.7, "Al–Al": 3.7}, "lowest_mixture_of_other_formulas": [{"formula": "PdPt3Al2", "space_group": "P2_1/m", "share_of_atoms": 0.667, "formation_energy_eV_per_atom": -0.892, "structure_is_from": "our own calculations"}, {"formula": "Pd2Al", "space_group": "Pnma", "share_of_atoms": 0.333, "formation_energy_eV_per_atom": -0.828, "structure_is_from": "the Materials Project"}], "energy_above_that_mixture_meV_per_atom": 62}, "notes_on_the_results": {"notes": ["The crystal lies 91 meV per atom above another structure of this formula, one from our own calculations in space group Pnma. That structure has a formation energy of −0.899 eV per atom and 14.5 Å³ per atom, and is listed with 12 atoms in its primitive cell. On its own mesh of k-points, that structure's gap is zero in r²SCAN.", "No lower state came from starting with parallel spins."]}, "run_times": {"relaxation_and_ground_state": ["The learned potential PET-MAD, first guess at the structure, which DFT may not use (6 atoms): 10 s on 4 vCPUs (AMD EPYC).", "Our DFT code, r²SCAN single point, 5 runs (6 atoms): from 7 s (108 k-points, spin-polarised) to 15 s (448 k-points, spin-polarised, light settings) on 4 vCPUs, summing to 56 s.", "Our DFT code, r²SCAN relaxation (6 atoms, 567 k-points, 5 steps): 7 s on 4 vCPUs (AMD EPYC).", "Our DFT code, r²SCAN single point with band energies (6 atoms, 567 k-points, bands at 201 k-points): 12 s on 4 vCPUs (Intel Xeon).", "Our DFT code, r²SCAN single point with density of states (6 atoms, 294 k-points, 2,352-point k-mesh for the density of states): 5 s on 4 vCPUs (AMD EPYC).", "Our DFT code, r²SCAN+SOC single point with density of states (6 atoms, 294 k-points, 2,352-point k-mesh for the density of states): 9 s on 16 vCPUs (Intel Xeon).", "Together these used 8.4 vCPU-minutes."]}}